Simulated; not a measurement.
{"formula": "MgFe3Cr8O16", "space_group": "P-4m2", "property": "phonon spectrum", "method": {"name": "harmonic phonons by finite displacements in r²SCAN+U", "program": "The DFT code for the forces and phonopy 4.13 for the interpolation, with our own scripts for the force constants and sums", "known_error": "In our tests of r²SCAN on magnetic insulators, mostly with a U, the highest optical frequency at Γ, without any longitudinal shift, was typically 1% from the measured one and at worst 35% (17 crystals), and the entropy, which lacks the spins' part, up to 22% too low (4)."}, "notes": ["The force constants are from frozen waves at 6 distinct wavevectors, on a superlattice that is at least 11 Å across.", "Its magnetic state has less symmetry than its space group, as has any distortion that comes with it, which can split modes, and where it makes two kinds of one named point, the softer is listed.", "The LO–TO splitting is from Born charges and ε∞ found by perturbation theory with PBEsol+U, on the crystal as relaxed in PBEsol+U, with a U of 2.8 eV on Cr and 3.5 eV on Fe, so the longitudinal modes and the highest frequency are less sure than the rest.", "The optical frequencies at Γ are without the shift of the longitudinal modes.", "The sums over the modes are given whether or not the crystal survives to each temperature, and leave out anharmonicity, thermal expansion and the spins' part.", "But for a few atoms, the crystal's cell is nearly 2 copies of a smaller one.", "The smaller cell's bands and phonon branches are folded into this one's zone, so a gap may be direct, or a state or mode lie at Γ, only by that folding.", "The forces are those of its calculated ferrimagnetic order at 0 K.", "An instability between the calculated wavevectors could be missed, as could a weak one to a uniform strain.", "The Debye temperature is that of a Debye spectrum with the same mean frequency, and can lie far from the usual one, which rests on the sound waves.", "The dispersion's lines are in the reciprocal axes of the conventional cell, and run from Γ up to the wave that doubles the primitive cell. A point with * is interpolated, which is least sure for the lowest branches, and can make a real mode imaginary. At ζ = 0 the longitudinal modes have their shift for that direction. The moments make some equivalent directions unlike. Each line is only one of those, and its indices don't say which.", "The remaining notes are on the crystal's structure and ground state.", "In our tests on oxides, the gap in r²SCAN with a U missed measured ones by 0.5 eV on average, and was about as often too wide as too narrow.", "r²SCAN+U can choose the wrong magnetic order, or give one to a crystal that really has none."], "caution": "The crystal's structure or ground state is in some doubt; see the notes after the results.", "values": {"has_imaginary_modes": false, "highest_frequency_cm-1": 695, "optical_frequencies_at_gamma_cm-1": [106, 109, 127, 128, 155, 156, 176, 178, 201, 201, 206, 208, 211, 211, 227, 228, 256, 258, 263, 270, 283, 289, 299, 311, 312, 317, 317, 371, 376, 384, 391, 406, 421, 422, 422, 423, 424, 438, 443, 443, 445, 445, 447, 448, 454, 455, 458, 460, 460, 463, 464, 465, 466, 472, 474, 475, 478, 481, 491, 491, 525, 541, 547, 565, 567, 568, 570, 571, 573, 591, 594, 596, 606, 608, 608, 635, 640, 641, 659, 659, 681], "highest_longitudinal_frequency_at_gamma_cm-1": 691, "frequencies_at_zone_boundary_cm-1": {"Z": [77, 77, 79, 81, 131, 131, 143, 148, 151, 153, 171, 176, 194, 208, 209, 209, 215, 217, 224, 224, 227, 265, 273, 276, 296, 298, 315, 333, 338, 343, 368, 373, 383, 383, 420, 423, 424, 424, 428, 428, 430, 443, 446, 447, 449, 450, 450, 452, 452, 452, 459, 460, 465, 466, 467, 468, 469, 471, 472, 474, 498, 502, 521, 523, 542, 547, 552, 561, 568, 569, 584, 588, 589, 590, 606, 607, 616, 617, 630, 642, 673, 678, 681, 695], "X": [79, 82, 107, 114, 132, 150, 156, 158, 166, 168, 175, 189, 198, 206, 209, 212, 222, 225, 225, 242, 250, 253, 266, 278, 296, 305, 309, 327, 339, 349, 351, 352, 366, 377, 407, 414, 414, 423, 431, 434, 435, 438, 443, 446, 448, 449, 450, 452, 454, 454, 457, 460, 462, 463, 465, 466, 471, 472, 473, 476, 530, 531, 533, 534, 538, 551, 552, 565, 566, 572, 576, 580, 584, 589, 592, 602, 629, 631, 633, 639, 669, 672, 682, 684], "R": [91, 92, 104, 105, 118, 139, 140, 142, 153, 174, 175, 187, 189, 206, 207, 215, 238, 249, 254, 258, 267, 269, 271, 272, 275, 294, 299, 308, 309, 318, 354, 364, 383, 384, 417, 420, 421, 423, 425, 430, 431, 437, 446, 447, 447, 448, 451, 452, 453, 455, 456, 457, 459, 462, 464, 469, 474, 475, 477, 480, 520, 528, 528, 535, 539, 541, 544, 560, 564, 575, 580, 585, 587, 592, 594, 602, 623, 628, 629, 635, 674, 677, 690, 692], "M": [110, 114, 128, 128, 140, 143, 144, 158, 164, 165, 184, 186, 187, 210, 233, 233, 258, 260, 262, 263, 266, 267, 268, 269, 274, 282, 288, 290, 290, 342, 343, 350, 371, 376, 380, 395, 420, 423, 426, 426, 441, 443, 444, 444, 446, 448, 448, 449, 453, 454, 454, 458, 462, 466, 471, 471, 473, 476, 476, 477, 538, 546, 548, 549, 550, 553, 568, 568, 569, 573, 574, 576, 584, 591, 594, 602, 633, 638, 640, 643, 646, 653, 654, 655], "A": [117, 120, 130, 134, 146, 149, 150, 157, 160, 173, 190, 193, 193, 201, 218, 218, 220, 229, 230, 241, 265, 270, 282, 282, 284, 308, 309, 310, 321, 331, 335, 337, 367, 373, 384, 385, 423, 426, 429, 434, 441, 444, 445, 446, 447, 447, 447, 449, 451, 453, 454, 455, 461, 466, 469, 470, 476, 477, 477, 478, 540, 543, 549, 550, 554, 554, 566, 567, 568, 571, 571, 572, 577, 584, 586, 596, 644, 644, 647, 648, 651, 654, 654, 655]}, "dispersion_cm-1": {"(ζ, 0, 0)": {"ζ = 0": [0, 0, 0, 106, 110, 128, 130, 155, 172, 176, 180, 201, 201, 206, 208, 211, 211, 227, 230, 256, 258, 263, 270, 283, 289, 299, 311, 312, 317, 318, 371, 376, 386, 399, 406, 421, 421, 422, 424, 424, 438, 443, 444, 445, 445, 447, 449, 454, 455, 458, 460, 462, 463, 465, 465, 471, 474, 475, 478, 481, 490, 491, 525, 540, 543, 548, 565, 568, 570, 570, 573, 580, 593, 596, 600, 607, 608, 635, 640, 641, 659, 659, 679, 681], "ζ = 1/4*": [41, 60, 103, 107, 122, 128, 141, 154, 170, 173, 184, 197, 200, 205, 206, 211, 220, 222, 230, 233, 246, 257, 276, 290, 297, 304, 311, 316, 322, 332, 358, 375, 380, 385, 396, 416, 422, 423, 428, 429, 440, 444, 445, 446, 447, 449, 451, 453, 453, 454, 457, 459, 461, 464, 465, 467, 471, 471, 475, 477, 506, 508, 530, 545, 549, 551, 557, 561, 566, 571, 573, 581, 588, 594, 603, 604, 612, 633, 636, 652, 659, 663, 677, 686], "ζ = 1/2": [79, 82, 107, 114, 132, 150, 156, 158, 166, 168, 175, 189, 198, 206, 209, 212, 222, 225, 225, 242, 250, 253, 266, 278, 296, 305, 309, 327, 339, 349, 351, 352, 366, 377, 407, 414, 414, 423, 431, 434, 435, 438, 443, 446, 448, 449, 450, 452, 454, 454, 457, 460, 462, 463, 465, 466, 471, 472, 473, 476, 530, 531, 533, 534, 538, 551, 552, 565, 566, 572, 576, 580, 584, 589, 592, 602, 629, 631, 633, 639, 669, 672, 682, 684]}, "(ζ, ζ, 0)": {"ζ = 0": [0, 0, 0, 106, 109, 127, 130, 156, 173, 176, 178, 201, 201, 206, 208, 211, 211, 228, 229, 256, 258, 263, 270, 283, 289, 299, 311, 312, 317, 318, 371, 376, 391, 394, 406, 421, 422, 422, 424, 424, 438, 443, 444, 445, 445, 447, 449, 454, 455, 458, 461, 463, 463, 465, 466, 472, 474, 475, 478, 481, 490, 491, 525, 540, 545, 547, 565, 568, 569, 570, 573, 580, 594, 596, 600, 608, 608, 635, 640, 641, 659, 659, 678, 681], "ζ = 1/4*": [79, 83, 115, 121, 132, 137, 139, 146, 173, 173, 178, 191, 201, 204, 208, 211, 220, 222, 225, 241, 248, 261, 277, 293, 296, 300, 312, 314, 316, 333, 364, 366, 370, 380, 387, 418, 423, 424, 426, 428, 431, 440, 443, 446, 447, 448, 449, 452, 453, 454, 454, 457, 459, 465, 467, 470, 471, 475, 476, 477, 511, 526, 537, 545, 550, 552, 560, 562, 569, 570, 573, 577, 586, 597, 599, 604, 618, 629, 645, 649, 655, 656, 669, 678], "ζ = 1/2": [110, 114, 128, 128, 140, 143, 144, 158, 164, 165, 184, 186, 187, 210, 233, 233, 258, 260, 262, 263, 266, 267, 268, 269, 274, 282, 288, 290, 290, 342, 343, 350, 371, 376, 380, 395, 420, 423, 426, 426, 441, 443, 444, 444, 446, 448, 448, 449, 453, 454, 454, 458, 462, 466, 471, 471, 473, 476, 476, 477, 538, 546, 548, 549, 550, 553, 568, 568, 569, 573, 574, 576, 584, 591, 594, 602, 633, 638, 640, 643, 646, 653, 654, 655]}, "(0, 0, ζ)": {"ζ = 0": [0, 0, 0, 106, 109, 127, 128, 155, 156, 176, 178, 201, 201, 206, 208, 211, 213, 227, 228, 256, 258, 263, 270, 283, 289, 299, 311, 312, 317, 317, 371, 376, 384, 391, 409, 421, 421, 422, 423, 424, 438, 443, 443, 445, 445, 447, 448, 455, 456, 458, 460, 461, 463, 465, 466, 472, 474, 475, 478, 481, 491, 491, 525, 540, 544, 547, 565, 568, 568, 570, 571, 573, 591, 594, 598, 606, 608, 635, 640, 641, 657, 659, 681, 691], "ζ = 1/4*": [41, 42, 75, 103, 105, 125, 127, 154, 156, 172, 177, 200, 203, 204, 204, 211, 214, 223, 225, 226, 241, 268, 276, 278, 284, 306, 310, 326, 327, 330, 372, 377, 382, 388, 409, 422, 423, 423, 424, 426, 435, 444, 446, 447, 447, 448, 449, 452, 455, 458, 460, 461, 462, 465, 466, 468, 472, 473, 476, 477, 494, 495, 530, 532, 535, 547, 559, 567, 569, 569, 579, 580, 591, 593, 604, 606, 608, 625, 635, 646, 663, 671, 681, 693], "ζ = 1/2": [77, 77, 79, 81, 131, 131, 143, 148, 151, 153, 171, 176, 194, 208, 209, 209, 215, 217, 224, 224, 227, 265, 273, 276, 296, 298, 315, 333, 338, 343, 368, 373, 383, 383, 420, 423, 424, 424, 428, 428, 430, 443, 446, 447, 449, 450, 450, 452, 452, 452, 459, 460, 465, 466, 467, 468, 469, 471, 472, 474, 498, 502, 521, 523, 542, 547, 552, 561, 568, 569, 584, 588, 589, 590, 606, 607, 616, 617, 630, 642, 673, 678, 681, 695]}}, "density_of_states": {"bin_width_cm-1": 40, "percent_of_modes": [0, 1, 3, 5, 6, 7, 5, 5, 4, 4, 8, 22, 1, 7, 9, 5, 5, 1]}, "mean_frequency_cm-1": 401, "mean_frequency_by_element_cm-1": {"Mg": 348, "Fe": 191, "Cr": 322, "O": 483}, "debye_temperature_of_the_mean_frequency_K": 770, "widest_gap_cm-1": 9, "branch_groups": [{"branches": 60, "range_cm-1": [0, 481], "kinetic_energy_percent": {"O": 45, "Cr": 36, "Fe": 15}}, {"branches": 24, "range_cm-1": [490, 695], "kinetic_energy_percent": {"O": 88}}], "zero_point_energy_meV_per_atom": 74.6, "vibrational_free_energy_meV_per_atom": {"50 K": 75, "100 K": 74, "200 K": 68, "298 K": 56, "600 K": -17, "1000 K": -167}, "vibrational_entropy_J_per_K_mol_atoms": {"50 K": 0.5, "100 K": 2.7, "200 K": 8.9, "298 K": 15.2, "600 K": 29.8, "1000 K": 41.9}, "isochoric_heat_capacity_J_per_K_mol_atoms": {"50 K": 1.4, "100 K": 5.3, "200 K": 13.3, "298 K": 18.1, "600 K": 22.9, "1000 K": 24.2}, "isochoric_specific_heat_at_298_K_J_per_g_K": 0.586, "mean_on_site_force_constant_N_per_m": {"Mg": 195, "Fe": 152, "Cr": 375, "O": 236}, "rms_displacement_along_one_axis_at_298_K_Å": {"Mg": 0.069, "Fe": 0.079, "Cr": 0.058, "O": 0.068}, "rms_displacement_along_one_axis_at_0_K_Å": {"Mg": 0.048, "Fe": 0.044, "Cr": 0.036, "O": 0.05}, "rms_displacement_by_axis_at_298_K_Å": {"Mg": {"c": 0.068, "perpendicular to c": 0.07}, "Fe": {"c": 0.066, "perpendicular to c": 0.085}, "Cr": {"c": 0.058, "perpendicular to c": 0.058}, "O": {"c": 0.068, "perpendicular to c": 0.068}}}, "structure": {"cell": {"a": 5.89, "c": 8.49}, "sites": [["Mg", "1a", 0, 0, 0], ["Fe", "1c", 0.5, 0.5, 0.5], ["Fe", "2g", 0, 0.5, 0.2517], ["Cr", "4j", 0.2498, 0, 0.3735], ["Cr", "4k", 0.249, 0.5, 0.8758], ["O", "4j", 0.227, 0, 0.6088], ["O", "4j", 0.2697, 0, 0.1375], ["O", "4k", 0.227, 0.5, 0.6409], ["O", "4k", 0.2722, 0.5, 0.1101]], "relaxed_in": "r²SCAN+U (U = 2.5 eV on Fe and 1 eV on Cr)", "starting_structure": "a calculated one from the Materials Project"}, "ground_state": {"method": "r²SCAN+U", "program": "dft", "energy_above_hull_meV_per_atom": 0, "magnetic_order": "ferrimagnetic", "kind_of_order_is_decided_in_this_method": false}, "notes_on_the_results": {"notes": ["The zone's boundary is listed only where a wave doubles the cell. The softest mode there has 42% of its kinetic energy on Cr, 34% on Fe and 24% on O, and moves the atoms mostly perpendicular to c. Fe moves furthest.", "The remaining notes are on the crystal's structure and ground state.", "The magnetic order is undecided, since the states that were compared may fill their orbitals differently.", "In its magnetic order, a distortion strains the crystal by up to 0.3% and shifts atoms by up to 0.02 Å, which is averaged out in the structure that is given."]}, "run_times": {"this_property": ["r²SCAN+U single point, 382 runs (spin-polarised): from 82 s (28 atoms, 128 k-points) to 9.6 min (56 atoms, 64 k-points) on 16 vCPUs, summing to 31 h.", "PBEsol+U single point (28 atoms, 32 k-points, spin-polarised): 66 s on 4 vCPUs (Intel Xeon Platinum 8375C).", "PBEsol+U single point (28 atoms, 32 k-points, spin-polarised): 14 s on 16 vCPUs (AMD EPYC).", "PBEsol+U single point (28 atoms, 150 k-points, spin-polarised): 5 s on one H100 GPU.", "PBEsol+U search for the lowest filling of the orbitals (28 atoms, 8 k-points, spin-polarised, light settings): 1.7 min on 4 vCPUs (AMD EPYC 9R45).", "PBEsol+U relaxation (28 atoms, 32 k-points, spin-polarised, 5 steps): 41 s on 4 vCPUs (AMD EPYC 9R45).", "PBEsol+U single point with band energies (28 atoms, 150 k-points, bands at 78 k-points, spin-polarised): 44 s on 16 vCPUs (AMD EPYC).", "PBEsol+U single point with band energies (28 atoms, 150 k-points, bands at 21 k-points, spin-polarised): 2.0 min on 4 vCPUs (Intel Xeon 6975P-C).", "PBEsol+U single point with band energies (28 atoms, 150 k-points, bands at 10 k-points, spin-polarised): 5 s on one H100 GPU.", "PBEsol+U DFPT permittivity and Born charges with their ground state (28 atoms, 72 k-points, 288-point k-mesh for the field's response in a reduced basis, spin-polarised): 8.5 min on 32 vCPUs (AMD EPYC).", "phonopy, phonon spectrum and thermal properties from given force constants (28 atoms): 10 s on 4 vCPUs (AMD EPYC).", "phonopy, phonon density of states from given force constants (28 atoms): 5 s on 4 vCPUs (AMD EPYC).", "phonopy, phonon dispersion from given force constants (28 atoms): 2 s on 4 vCPUs (AMD EPYC).", "Together these used 500 vCPU-hours and 10 s of an H100."]}}